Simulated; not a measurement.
{"formula": "NbV2Al", "space_group": "Fm-3m", "property": "lattice thermal conductivity", "of": {"temperature_K": 300}, "method": {"name": "the phonons' Boltzmann equation with three-phonon, four-phonon and isotope scattering but none by spins, and wave-like tunnelling between branches, on forces from r²SCAN", "program": "The DFT code, phono3py 4.13 and FourPhonon 1.3, with our own scripts for the force constants", "known_error": "In our test of r²SCAN near 300 K on 44 crystals that are bonded in three dimensions, it lay typically 13% above single crystals' measured values and 50% above polycrystals', and one in ten was off by a factor of 2. None of those was a metal or a magnet, or held hydrogen."}, "notes": ["Nb and V are ordered here on sites with like surroundings, over which a real sample may mix them at random. The conductivity is the ordered model's. Scattering by disorder is left out, so the disordered alloy's may be several times lower, above all where it mixes unlike masses.", "The conductivity is a mean over directions, for the perfect lattice as it is at 0 K, whether or not that survives to this temperature.", "The force constants were fitted to the forces in 72 randomly displaced supercells, with Born charges found by perturbation theory with PBEsol+U, on the crystal as relaxed in that, with a U of 2.4 eV on V.", "The forces are those of the antiferromagnetic state that was calculated, at 0 K. Heat that the spins carry is left out, and so is their scattering of phonons. That scattering would lower the lattice's part, above all where the spins are disordered. In our test at 300 K, MnF₂, MnO and MnTe, and NiO and Fe₂O₃ with a U, came out at 0.7 to 1.4 times their measured conductivities, but Cr₂O₃ at 3.4 times.", "The strongest bonds set the cubic forces' share, which says little of a loosely held atom.", "The carriers' medians are weighted by the heat that each mode carries, and that of the free path needn't be the product of the other two. These medians follow whichever modes still carry the heat, so more scattering can raise them.", "Branches are counted from the lowest at each wavevector.", "The phonons' mesh has 3,375 wavevectors, and a listed mode's share of the heat is that of all its equivalent wavevectors together. The modes nearest Γ also stand for the longer waves that the mesh misses, so their shares, and those of the lowest frequencies, depend on the mesh.", "Tunnelling between branches is in the conductivity, and is left out of the shares of the heat and of the medians.", "The grains' walls are taken to scatter every phonon.", "The heat capacity and the diffusivity too are the vibrations' alone.", "Wavevectors q are in the reciprocal axes of the conventional cell.", "The remaining notes are on the crystal's structure and ground state.", "In an intermetallic compound, boride, carbide or silicide of a transition metal, the gap in r²SCAN can be too wide as well as too narrow.", "r²SCAN can choose the wrong magnetic order, or give one to a crystal that really has none."], "structure": {"cell": {"a": 6.282}, "sites": [["Nb", "4a", 0, 0, 0], ["V", "8c", 0.25, 0.25, 0.25], ["Al", "4b", 0.5, 0.5, 0.5]], "relaxed_in": "r²SCAN", "starting_structure": "a calculated one from the Alexandria database"}, "values": {"conductivity_W_per_m_K": 62, "isotopically_pure_conductivity_W_per_m_K": 62, "conductivity_in_100_nm_grains_W_per_m_K": 35, "frequency_below_which_heat_is_carried_in_100_nm_grains_cm-1": {"50%": 174, "90%": 242}, "percent_of_heat_by_the_lowest_three_branches_in_100_nm_grains": 52, "lattice_thermal_diffusivity_mm2_per_s": 26, "isochoric_heat_capacity_MJ_per_m3_K": 2.4, "heat_carriers": {"median_free_path_nm": 67, "median_speed_km_per_s": 3.0, "median_lifetime_ps": 22, "percent_of_heat_capacity_that_carries_half_the_heat": 9.3}, "frequency_below_which_heat_is_carried_cm-1": {"50%": 143, "90%": 239}, "percent_of_heat_by_frequency_cm-1": {"0 to 25": 2, "25 to 50": 10, "50 to 75": 5, "75 to 100": 8, "100 to 125": 13, "125 to 150": 15, "150 to 175": 7, "175 to 200": 10, "200 to 225": 12, "225 to 250": 15, "over 250": 4}, "percent_of_heat_by_branch": {"1": 24, "2": 15, "3": 21, "4": 7, "5": 8, "6": 8, "7 to 12": 16}, "modes_that_carry_the_most_heat": [{"branch": 3, "at": "q = (1/15, 1/15, 1/15)", "equivalent_wavevectors": 8, "frequency_cm-1": 43, "speed_km_per_s": 7.0, "lifetime_ps": 91, "percent_of_heat": 2.1}, {"branch": 3, "at": "q = (2/15, 0, 0)", "equivalent_wavevectors": 6, "frequency_cm-1": 43, "speed_km_per_s": 5.9, "lifetime_ps": 170, "percent_of_heat": 2.0}, {"branch": 3, "at": "q = (1/3, 1/5, 1/15)", "equivalent_wavevectors": 48, "frequency_cm-1": 132, "speed_km_per_s": 5.4, "lifetime_ps": 31, "percent_of_heat": 1.5}, {"branch": 1, "at": "q = (1/5, 1/15, 1/15)", "equivalent_wavevectors": 24, "frequency_cm-1": 43, "speed_km_per_s": 4.0, "lifetime_ps": 73, "percent_of_heat": 1.2}, {"branch": 1, "at": "q = (1/15, 1/15, 1/15)", "equivalent_wavevectors": 8, "frequency_cm-1": 22, "speed_km_per_s": 3.5, "lifetime_ps": 180, "percent_of_heat": 1.1}, {"branch": 2, "at": "q = (1/15, 1/15, 1/15)", "equivalent_wavevectors": 8, "frequency_cm-1": 22, "speed_km_per_s": 3.5, "lifetime_ps": 180, "percent_of_heat": 1.1}, {"branch": 3, "at": "q = (1/5, 1/15, 1/15)", "equivalent_wavevectors": 24, "frequency_cm-1": 77, "speed_km_per_s": 6.4, "lifetime_ps": 25, "percent_of_heat": 1.0}, {"branch": 2, "at": "q = (1/5, 1/15, 1/15)", "equivalent_wavevectors": 24, "frequency_cm-1": 48, "speed_km_per_s": 4.2, "lifetime_ps": 52, "percent_of_heat": 1.0}], "heat_capacity_weighted_anharmonic_linewidth_percent_of_frequency": 0.25, "cubic_forces_at_classical_thermal_displacements_percent_of_harmonic": 10, "four_phonon_percent_of_heat_carrying_phonons_scattering": 8, "tunnelling_percent_of_conductivity": 1}, "ground_state": {"method": "r²SCAN", "program": "dft", "energy_above_hull_meV_per_atom": 0, "magnetic_order": "antiferromagnetic"}, "notes_on_the_results": {"notes": ["The conductivity would be 10% higher without four-phonon scattering, and 2% lower in the relaxation-time approximation.", "Our own correction for the longest sound waves, which phono3py's mesh samples poorly, gives 4% of the conductivity.", "By the fitted force constants, the lowest optical mode at Γ is 200 cm⁻¹, with 100% of its kinetic energy on V; and the lowest mode of the waves that double the cell, at L, is 142 cm⁻¹, moving the atoms mostly across the wavevector, with 67% of its kinetic energy on Nb and 33% on V. A mode can be low because its atoms are heavy, so these shares needn't show which atom is held most loosely.", "A separate calculation of its harmonic spectrum, by frozen waves, found no imaginary mode at its own wavevectors."]}, "run_times": {"this_property": ["Drawing of randomly displaced supercells: 1 s on 4 vCPUs (AMD EPYC).", "r²SCAN single point, 66 runs (spin-polarised): from 9 s (24 atoms, 16 k-points) to 73 s (32 atoms, 36 k-points) on 16 vCPUs, summing to 27 min.", "r²SCAN single point, 10 runs (spin-polarised): from 28 s (20 atoms, 16 k-points) to 49 s (16 atoms, 36 k-points) on 4 vCPUs (Intel Xeon), summing to 6.7 min.", "PBEsol+U single point, 2 runs (4 atoms, spin-polarised): 6 s (5×5×5 k-mesh) and 6 s (9×9×9 k-mesh) on 4 vCPUs (Intel Xeon).", "PBEsol+U relaxation (4 atoms, 5×5×5 k-mesh, spin-polarised, 4 steps): 7 s on 4 vCPUs (Intel Xeon).", "PBEsol+U single point with band energies, 3 runs (4 atoms, 9×9×9 k-mesh, spin-polarised): from 8 s (bands at 11 k-points) to 11 s (bands at 74 k-points) on 4 vCPUs (Intel Xeon), summing to 29 s.", "PBEsol+U DFPT permittivity and Born charges with their ground state (4 atoms, 7×7×7 k-mesh, further k-points of its own for the field's response, spin-polarised): 23 s on 4 vCPUs (Intel Xeon).", "phono3py and FourPhonon, phonon Boltzmann transport with three-phonon scattering and randomly sampled four-phonon processes, after a fit of force constants to given forces (4 atoms, 3,375 three-phonon q-points): 90 s on 16 vCPUs (AMD EPYC).", "Together these used 8.1 vCPU-hours."]}}